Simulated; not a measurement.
{"molecule": "MoCl4", "what": "How molybdenum tetrachloride ionises, takes up an electron and breaks into ions, in the gas", "formula": "Cl4Mo", "about": "Each species is calculated as one molecule in vacuum, in its lowest form found. Molecules are chosen to fill series, and some have never been made.", "series": ["The ions of MCl4, in the gas", "The ions of MoCl3X, in the gas", "The ions of MoX4, in the gas", "The ions of MoHₙCl4, in the gas", "The ions of MoH₄₋ₙClₙ, in the gas", "The ions of MoMe₄₋ₙClₙ, in the gas", "The ions of MoFₙCl4, in the gas", "The ions of MoF₄₋ₙClₙ, in the gas", "The ions of MoClₙ, in the gas", "The ions of MoCl₄₋ₙBrₙ, in the gas", "The ions of MoCl₄₋ₙIₙ, in the gas", "The ions of MoCl₄₋ₙ(NH2)ₙ, in the gas", "The ions of MoCl₄₋ₙ(NMe2)ₙ, in the gas", "The ions of MoCl₄₋ₙ(OH)ₙ, in the gas", "The ions of MoCl₄₋ₙ(OMe)ₙ, in the gas", "The ions of MoCl4(PMe3)ₙ, in the gas", "The ions of MoCl4(NCMe)ₙ, in the gas", "Ions by the loss of Cl from MCl4, in the gas", "Ions by the loss of Cl from MoCl3X, in the gas", "Ions by the loss of X from MoCl3X, in the gas", "Ions by the loss of X from MoX4, in the gas", "Ions by the loss of Cl from MoHₙCl4, in the gas", "Ions by the loss of Cl from MoH₄₋ₙClₙ, in the gas", "Ions by the loss of Cl from MoFₙCl4, in the gas", "Ions by the loss of Cl from MoF₄₋ₙClₙ, in the gas", "Ions by the loss of Cl from MoClₙ, in the gas", "Ions by the loss of Cl from MoCl₄₋ₙBrₙ, in the gas", "Ions by the loss of Cl from MoCl4(PMe3)ₙ, in the gas", "Ions by the loss of Cl from MoCl4(NCMe)ₙ, in the gas"], "method": {"program": "PySCF 2.15.1, with density fitting. Our own code converges most of its orbitals, by direct minimisation, moves the atoms, and does some of its sums in a faster order.", "structures": "Relaxed in ωB97X-D3(BJ) and def2-TZVP (def2-SVP on C and H past 12 atoms), with core potentials beyond Kr, and with diffuse s and p functions for an anion. Differences of its forces gave the harmonic vibrations. Hirshfeld's charges and spins rest on spherical, spin-restricted Hartree–Fock atoms in their ground configurations, with fractional fillings.", "search": "A neutral's shapes, conformers and spins were searched with the learned potential OrbMol-v2, and then with DFT. Each ion was relaxed in its likely spins, first in def2-SVP, from the neutral's structure, from forms that the potential proposed and, with up to 8 atoms, from stretched and bent ones. It's the lowest form that any start reached, even if its bonds changed. Other isomers weren't searched for, and may lie lower.", "energies": "Differences of single points on those structures, with all electrons and scalar relativity (X2C), in x2c-TZVPPall with diffuse s, p and d functions (on H, x2c-TZVPall with a diffuse s). Each electronic state is the lowest found in ωB97X-D3(BJ), and the other methods start from it. Open shells are unrestricted, and so is a singlet where that was found to lower it. The main method is ωB97M-V, whose VV10 term is added after convergence, and B2GP-PLYP is a double hybrid. Each species has the spin that is lowest in ωB97M-V, unless all three other functionals put another lower. PBE0, and r²SCAN more so, tend to spread a hole or an extra electron too widely, which makes such ions too stable. An anion counts only if it holds its electron, in ωB97M-V and at its own structure, since the energy of one that doesn't depends on the basis.", "CCSD(T)": "On BHandHLYP's determinant of the same state, in x2c-QZVPPall with diffuse s to f functions (on H, x2c-TZVPPall with diffuse s and p). The empty orbitals are cut to the natural ones with fillings over about 10⁻⁴, and MP2 adds the rest. The valence is correlated, with the outer core of groups 1 to 12 and the filled d shell of groups 13 and 14. It isn't extrapolated to a complete basis.", "shared_terms": "Every method's value includes the same spin–orbit shift, from two-component X2C with Boettger's screening, in a split-valence basis, with 30% exact and 70% non-collinear Slater exchange, whose spin part is scaled where a transition metal's spin would otherwise change. In tests that scaling itself lowered a state by up to 0.14 eV (2% of an ionisation energy), and which states had it isn't recorded. The shift can also miss much of a degenerate level's lowering, which matters most in small radicals of heavy metals. Adiabatic values and thresholds are for 0 K, with the same unscaled zero-point energies. Vertical ones have none. An affinity is positive where the anion lies below the neutral.", "neutrals_whose_search_was_refined_in_PBE0-D3(BJ)_in_dft": ["MoCl4", "MoCl3"]}, "checks_against_measurements": ["On 24 measured vertical ionisation energies of transition metals' compounds (d⁰ and d¹⁰ halides and oxides, metallocenes and two carbonyls), ωB97M-V is off by a mean of 0.22 eV (2.3%), which passes the limit of 5% that was set beforehand, as do its trends. It had no case like this one, so this counts as unchecked.", "On 23 measured adiabatic ionisation energies of transition metals' compounds (small oxides, carbonyls, Cp compounds and three monofluorides), ωB97M-V is off by a mean of 0.22 eV (2.9%), which passes the limit of 5% that was set beforehand, as do its trends. It had no case like this one, so this counts as unchecked.", "On 36 measured adiabatic electron affinities of transition metals' compounds (mostly oxides and carbonyls, with only two halides), ωB97M-V is off by a mean of 0.20 eV (9.8%), which passes the limit of 12% that was set beforehand, as do its trends. It had no case like this one, so this counts as unchecked.", "On 14 measured vertical detachment energies (two thirds of them of metal halides' closed-shell anions), ωB97M-V is off by a mean of 0.13 eV (2.7%), but that is too few to judge. It gave no value for 1 more. Its mean signed error is -2.0%, and its largest is 0.22 eV. Its differences between related molecules are 17% off, and 5 of the 5 that are clearly not zero have the right sign. The other methods' mean errors are PBE0-D3(BJ) 11.1% on 14, r²SCAN-D4 15.0% on 14, B2GP-PLYP-D3(BJ) 5.4% on 14, CCSD(T) 1.2% on 14.", "On 16 measured thresholds of dissociative ionisation (of halomethanes, three hydrides and three carbonyls), ωB97M-V is off by a mean of 0.25 eV (2.1%), which passes the limit of 3% that was set beforehand, as do its trends. It had no case like this one, so this counts as unchecked.", "Vertical affinities and the other thresholds have no check of their own."], "check_of_the_search": "120 of these molecules, of up to 25 atoms, were drawn at random and calculated again from other starts, with twice the search. Of 63 main-group ones, 59 kept their ionisation energies and adiabatic affinity within 0.05 eV (about 0.5% of an ionisation energy), and in 1 a value changed by over 0.2 eV or only one search found the ion. Of 57 with a transition metal, 54 kept their ionisation energies and adiabatic affinity within 0.05 eV (about 0.5% of an ionisation energy), and in none a value changed by over 0.2 eV or only one search found the ion.", "check_in_a_second_code": "Psi4 1.11 repeated ωB97M-V's single points for 56 small molecules drawn at random, from its own first guess and with no search for the electronic state. Of 99 adiabatic ionisation energies and affinities, 88 agree within 0.02 eV (about 0.2% of an ionisation energy, or 1% of an affinity), and 9 differ by over 0.1 eV. In 8 of those Psi4's total energies are the higher, as they would be if it stopped in a higher state. The median difference is 0.3 meV. ", "ionisation": {"vertical_ionisation_energy": {"eV": {"ωB97M-V": 9.15, "PBE0-D3(BJ)": 8.98, "r²SCAN-D4": 8.7, "B2GP-PLYP-D3(BJ)": 8.69, "CCSD(T)": 8.89}, "agreement": "They agree on its sign, and span 0.46 eV (5% of ωB97M-V's).", "of_which_eV": {"spin–orbit": 0.0}}, "adiabatic_ionisation_energy": {"eV": {"ωB97M-V": 8.97, "PBE0-D3(BJ)": 8.8, "r²SCAN-D4": 8.61, "B2GP-PLYP-D3(BJ)": 8.61, "CCSD(T)": 8.79}, "agreement": "They agree on its sign, and span 0.36 eV (4% of ωB97M-V's).", "of_which_eV": {"zero-point": 0.02, "spin–orbit": 0.0}}, "the_ion's_relaxation_from_the_neutral's_structure_in_ωB97M-V_eV": -0.19, "the_orbital_that_is_emptied_in_ωB97M-V": {"percent_on": {"Mo 4d": 59, "Cl 3p": 38}, "rms_radius_Å": 1.7, "without_that_electron_it_is_a": "doublet"}}, "attachment": {"vertical_electron_affinity": {"eV": {"ωB97M-V": 2.05, "PBE0-D3(BJ)": 1.91, "r²SCAN-D4": 1.71, "B2GP-PLYP-D3(BJ)": 1.83, "CCSD(T)": 1.95}, "agreement": "They agree on its sign, and span 0.34 eV (17% of ωB97M-V's).", "of_which_eV": {"spin–orbit": 0.01}}, "adiabatic_electron_affinity": {"eV": {"ωB97M-V": 2.92, "PBE0-D3(BJ)": 2.69, "r²SCAN-D4": 2.51, "B2GP-PLYP-D3(BJ)": 2.66, "CCSD(T)": 2.83}, "agreement": "They agree on its sign, and span 0.41 eV (14% of ωB97M-V's).", "of_which_eV": {"zero-point": 0.03, "spin–orbit": 0.0}}, "anion's_vertical_detachment_energy": {"eV": {"ωB97M-V": 3.54, "PBE0-D3(BJ)": 3.34, "r²SCAN-D4": 3.07, "B2GP-PLYP-D3(BJ)": 3.27, "CCSD(T)": 3.41}, "agreement": "They agree on its sign, and span 0.47 eV (13% of ωB97M-V's).", "of_which_eV": {"spin–orbit": 0.0}}, "the_ion's_relaxation_from_the_neutral's_structure_in_ωB97M-V_eV": -0.86, "the_extra_electron's_orbital_in_the_relaxed_anion_in_ωB97M-V": {"percent_on": {"Mo 4d": 67, "Cl 3p": 28}, "rms_radius_Å": 1.7, "without_that_electron_it_is_a": "triplet"}}, "breaking": {"a_threshold_is": "The least energy that an electron has to bring, for two parts at rest in their lowest forms. An ion can appear later than that, since no barrier or rate of breaking is calculated, and attachment happens only at the molecule's resonances, which aren't calculated either. A negative threshold means that the step gives out energy. To break a bond into neutrals or an ion pair, an electron usually has to excite the molecule first, which can take several eV more than the energy given. Only the breaks that are listed were calculated, and another, such as one within a ligand or the loss of H2 or HX, may need less.", "breaks": [{"parts": [{"species": "MoCl3", "name": "molybdenum trichloride", "spins": {"MoCl3": "quartet", "MoCl3⁺": "triplet", "MoCl3⁻": "quintet"}, "in_ωB97M-V_eV": {"adiabatic ionisation energy": 9.11, "adiabatic electron affinity": 2.52}}, {"species": "Cl", "name": "chlorine atom", "spins": {"Cl": "doublet", "Cl⁺": "triplet", "Cl⁻": "singlet"}, "in_ωB97M-V_eV": {"adiabatic ionisation energy": 12.99, "adiabatic electron affinity": 3.59}}], "thresholds": [{"bond dissociation energy at 0 K": "MoCl4 → MoCl3 + Cl", "eV": {"ωB97M-V": 3.3, "PBE0-D3(BJ)": 3.42, "r²SCAN-D4": 3.65, "B2GP-PLYP-D3(BJ)": 3.49, "CCSD(T)": 3.34}, "agreement": "They agree on its sign, and span 0.35 eV (11% of ωB97M-V's).", "of_which_eV": {"zero-point": -0.04, "spin–orbit": -0.04}}, {"dissociative ionisation": "e⁻ + MoCl4 → MoCl3⁺ + Cl + 2 e⁻", "eV": {"ωB97M-V": 12.41, "PBE0-D3(BJ)": 12.4, "r²SCAN-D4": 12.43, "B2GP-PLYP-D3(BJ)": 12.34, "CCSD(T)": 12.32}, "agreement": "They agree on its sign, and span 0.11 eV (1% of ωB97M-V's).", "of_which_eV": {"zero-point": -0.04, "spin–orbit": -0.05}, "dissociation_energy_of_MoCl4⁺_into_these_in_ωB97M-V_eV": 3.44}, {"dissociative ionisation": "e⁻ + MoCl4 → MoCl3 + Cl⁺ + 2 e⁻", "eV": {"ωB97M-V": 16.29, "PBE0-D3(BJ)": 16.4, "r²SCAN-D4": 16.68, "B2GP-PLYP-D3(BJ)": 16.37, "CCSD(T)": 16.24}, "agreement": "They agree on its sign, and span 0.44 eV (3% of ωB97M-V's).", "of_which_eV": {"zero-point": -0.04, "spin–orbit": -0.01}, "dissociation_energy_of_MoCl4⁺_into_these_in_ωB97M-V_eV": 7.31}, {"dissociative attachment": "e⁻ + MoCl4 → MoCl3⁻ + Cl", "eV": {"ωB97M-V": 0.78, "PBE0-D3(BJ)": 1.03, "r²SCAN-D4": 1.35, "B2GP-PLYP-D3(BJ)": 1.09, "CCSD(T)": 0.85}, "agreement": "They agree on its sign, and span 0.57 eV (73% of ωB97M-V's).", "of_which_eV": {"zero-point": -0.07, "spin–orbit": -0.04}, "dissociation_energy_of_MoCl4⁻_into_these_in_ωB97M-V_eV": 3.71}, {"dissociative attachment": "e⁻ + MoCl4 → MoCl3 + Cl⁻", "eV": {"ωB97M-V": -0.28, "PBE0-D3(BJ)": -0.1, "r²SCAN-D4": 0.08, "B2GP-PLYP-D3(BJ)": -0.02, "CCSD(T)": -0.19}, "agreement": "They disagree on its sign, and span 0.36 eV (129% of ωB97M-V's).", "of_which_eV": {"zero-point": -0.04, "spin–orbit": 0.0}, "dissociation_energy_of_MoCl4⁻_into_these_in_ωB97M-V_eV": 2.64}, {"ion pair": "e⁻ + MoCl4 → MoCl3⁺ + Cl⁻ + e⁻", "eV": {"ωB97M-V": 8.82, "PBE0-D3(BJ)": 8.88, "r²SCAN-D4": 8.86, "B2GP-PLYP-D3(BJ)": 8.84, "CCSD(T)": 8.8}, "agreement": "They agree on its sign, and span 0.08 eV (1% of ωB97M-V's).", "of_which_eV": {"zero-point": -0.04, "spin–orbit": -0.01}}]}], "notes": ["In ωB97M-V the lowest dissociative ionisation here is e⁻ + MoCl4 → MoCl3⁺ + Cl + 2 e⁻, at 12.41 eV. It's the lowest in the other methods too.", "In ωB97M-V the lowest dissociative attachment here is e⁻ + MoCl4 → MoCl3 + Cl⁻, at -0.28 eV. It's the lowest in the other methods too."]}, "structures": [{"species": "MoCl4", "spin": "triplet", "⟨S²⟩_in_ωB97M-V": 2.01, "spins_relaxed": ["singlet", "triplet"], "electronic_energies_of_other_low_spins_over_this_one_eV": {"singlet": {"ωB97M-V": 0.32, "PBE0-D3(BJ)": 0.36, "r²SCAN-D4": 0.41, "B2GP-PLYP-D3(BJ)": 0.36, "note": "This is a mixture of spins (⟨S²⟩ is 1.00 in ωB97M-V), so the pure singlet's gap may differ much. It's probably about twice as large."}}, "in_ωB97X-D3(BJ)": {"parts": [{"part": "Mo", "count": 1, "Hirshfeld_charge_e": 0.61, "Hirshfeld_spin": 1.53}, {"part": "Cl", "count": 4, "distances_Å": {"Mo–Cl": 2.222}, "Hirshfeld_charge_e": -0.15, "Hirshfeld_spin": 0.12}], "angles_degrees": {"Cl–Mo–Cl": [109, 110]}, "zero_point_energy_eV": 0.14, "harmonic_wavenumbers_cm⁻¹": "95 97 97 98 99 412 452 452 452", "atoms_Å": "Mo 0.000 0.000 0.000; Cl -0.144 1.813 -1.278; Cl -1.176 0.308 1.860; Cl 2.128 -0.372 0.523; Cl -0.808 -1.750 -1.107"}}, {"species": "MoCl4⁺", "spin": "doublet", "⟨S²⟩_in_ωB97M-V": 0.76, "spins_relaxed": ["doublet", "quartet"], "starts_relaxed": {"by the learned potential": 24, "by DFT": 9}, "in_ωB97X-D3(BJ)": {"parts": [{"part": "Mo", "count": 1, "Hirshfeld_charge_e": 0.78, "Hirshfeld_spin": 0.73}, {"part": "Cl", "count": 4, "distances_Å": {"Mo–Cl": 2.154}, "Hirshfeld_charge_e": 0.06, "Hirshfeld_spin": 0.07}], "angles_degrees": {"Cl–Mo–Cl": [108, 113]}, "zero_point_energy_eV": 0.157, "harmonic_wavenumbers_cm⁻¹": "34 94 115 136 136 467 500 528 528", "atoms_Å": "Mo 0.000 0.000 0.000; Cl -0.157 1.657 -1.367; Cl -1.080 0.305 1.838; Cl 2.082 -0.231 0.502; Cl -0.845 -1.727 -0.971"}}, {"species": "MoCl4⁻", "spin": "quartet", "⟨S²⟩_in_ωB97M-V": 3.76, "spins_relaxed": ["doublet", "quartet"], "electronic_energies_of_other_low_spins_over_this_one_eV": {"doublet": {"ωB97M-V": 0.43, "PBE0-D3(BJ)": 0.48, "r²SCAN-D4": 0.48, "B2GP-PLYP-D3(BJ)": 0.49, "note": "This is a mixture of spins (⟨S²⟩ is 1.28 in ωB97M-V), so the pure doublet's gap may differ much."}}, "starts_relaxed": {"by the learned potential": 40, "by DFT": 16}, "in_ωB97X-D3(BJ)": {"parts": [{"part": "Mo", "count": 1, "Hirshfeld_charge_e": 0.42, "Hirshfeld_spin": 2.49}, {"part": "Cl", "count": 4, "distances_Å": {"Mo–Cl": 2.333}, "Hirshfeld_charge_e": -0.35, "Hirshfeld_spin": 0.13}], "angles_degrees": {"Cl–Mo–Cl": [92, 118, 119]}, "zero_point_energy_eV": 0.111, "harmonic_wavenumbers_cm⁻¹": "42 45 50 121 143 334 334 337 388", "atoms_Å": "Mo 0.000 0.000 0.000; Cl -0.354 2.033 -1.089; Cl -1.303 0.647 1.826; Cl 2.193 -0.715 0.366; Cl -0.553 -1.966 -1.128"}}], "run_times": ["ωB97X-D3(BJ) relaxations of a neutral species, with its vibrations, and its single points in four functionals and with spin–orbit coupling, and its ions at that structure, its Hartree–Fock orbitals and its dipole in small fields, in PySCF (5 atoms): 1,168 s on 8 vCPUs (AMD EPYC).", "CCSD(T) in a quadruple-zeta basis, in PySCF, 12 runs (4 to 5 atoms): 510 to 4,319 s each on 16 vCPUs (AMD EPYC, Intel Xeon).", "search over the ions' shapes, conformers and spins, with the learned potential OrbMol-v2, 2 runs (4 to 5 atoms): 19 to 22 s each on 4 vCPUs (AMD EPYC).", "ωB97X-D3(BJ) relaxations of a cation, with its vibrations, and its single points in four functionals and with spin–orbit coupling, in PySCF (5 atoms): 556 s on 8 vCPUs (AMD EPYC).", "ωB97X-D3(BJ) relaxations of an anion, with its vibrations, and its single points in four functionals and with spin–orbit coupling, in PySCF (5 atoms): 1,162 s on 8 vCPUs (AMD EPYC).", "ωB97X-D3(BJ) relaxations of a neutral species, with its vibrations, and its single points in four functionals and with spin–orbit coupling, and its ions at that structure, its Hartree–Fock orbitals and its dipole in small fields, in PySCF, 2 runs (1 to 4 atoms): 20 to 894 s each on 4 vCPUs (AMD EPYC).", "ωB97X-D3(BJ) relaxations of a cation, with its vibrations, and its single points in four functionals and with spin–orbit coupling, in PySCF, 2 runs (1 to 4 atoms): 14 to 843 s each on 4 vCPUs (AMD EPYC).", "ωB97X-D3(BJ) relaxations of an anion, with its vibrations, and its single points in four functionals and with spin–orbit coupling, in PySCF, 2 runs (1 to 4 atoms): 13 to 785 s each on 4 vCPUs (AMD EPYC).", "CCSD(T) in a quadruple-zeta basis, in PySCF, 3 runs (1 atoms): 6 to 10 s each on 4 vCPUs (AMD EPYC)."]}